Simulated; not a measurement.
{"formula": "RbCrGeS3", "space_group": "P2_1/m", "property": "magnetic ground state among collinear orders", "method": {"name": "r²SCAN", "program": "dft", "known_error": "On insulators without a U in our tests, it told rightly whether a magnet has a net moment or is an antiferromagnet in 124 of 135, missed measured ordered moments by 0.4 μB on average, and gave an order to 9 of 22 that really have none. Its competing phases and elements may have used any of our builds. Put on one zero, their energies agreed within 0.13 meV per atom in nine of ten, but about one magnetic run in fifty ended in another state."}, "notes": ["The moments are spins alone, and a site's is that within a sphere whose radius is about 0.4 of its atom's shortest bond.", "A label such as S1 counts that element's sites, in the structure's order."], "caution": "Some of these results are doubtful; see the notes after them.", "values": {"magnetic_order": "ferromagnetic", "kind_of_order_is_decided_in_this_method": false, "net_moment_μB_per_formula_unit": 3.0, "magnetisation_T": 0.24, "site_moments_μB": {"Cr": 2.78, "S1": -0.04, "S2": -0.09}, "list_of_orders": [{"order": "parallel spins", "energy_meV_per_magnetic_atom": 0}, {"order": "spins opposed in none of the Cr–Cr pairs at 3.49 Å, none at 7.69 Å and all at 8.14 Å", "energy_meV_per_magnetic_atom": 0.1}, {"order": "spins opposed in none of the Cr–Cr pairs at 3.49 Å, all at 7.69 Å and all at 8.14 Å", "energy_meV_per_magnetic_atom": 3.1}, {"order": "spins opposed in none of the Cr–Cr pairs at 3.49 Å, all at 7.69 Å and none at 8.14 Å", "energy_meV_per_magnetic_atom": 3.2}, {"order": "spins opposed in all of the Cr–Cr pairs at 3.49 Å, none at 7.69 Å and none at 8.14 Å", "energy_meV_per_magnetic_atom": 23}]}, "structure": {"cell": {"a": 8.287, "b": 3.645, "c": 10.268, "beta": 112.68}, "sites": [["Rb", "2e", 0.2186, 0.25, 0.2568], ["Cr", "2e", 0.6247, 0.25, 0.1502], ["Ge", "2e", 0.1373, 0.25, 0.5611], ["S", "2e", 0.1541, 0.25, 0.7897], ["S", "2e", 0.5848, 0.25, 0.9085], ["S", "2e", 0.6546, 0.25, 0.4008]], "relaxed_in": "r²SCAN", "starting_structure": "a calculated one from the Open Quantum Materials Database"}, "ground_state": {"method": "r²SCAN", "program": "dft", "energy_above_hull_meV_per_atom": 47}, "notes_on_the_results": {"notes": ["By their coarse meshes of k-points, the list's energies can be several meV off.", "The magnetic order is undecided, since the lowest states are too close to rank with confidence. One of them has opposed spins and no net moment, and the values are for another.", "This is the lowest state found from 11 collinear starts. The list's distances and energies, per Cr, are from rougher runs with fewer k-points, on the structure relaxed from parallel spins. With the full k-points, and relaxed only where that promised a gain, the best other state lies 0.1 meV per Cr higher. The gap depends on the order: in r²SCAN and on the same k-points, another state, with opposed spins and no net moment, has a gap that is 0.05 eV wider. The list leaves out further states, from +14.1 up.", "Without a U, the gap in r²SCAN of a compound with moments on an open d shell can be several times too narrow."]}}